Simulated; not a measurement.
{"formula": "ZrPtAl", "space_group": "Pnma", "property": "electric field gradients and quadrupole couplings", "method": {"name": "r²SCAN", "program": "dft", "known_error": "These runs use's own PAW data, which differ from the ground state's."}, "notes": ["The gradients are for atoms at rest. Vzz is the tensor's principal value of largest size. A coupling is the size of eQVzz/h, for the isotope's tabulated quadrupole moment Q (Stone, IAEA, INDC(NDS)-0833, 2021).", "Spin–orbit coupling is left out, which can move the gradients at and beside Pt. In our tests it moved some heavy elements' by next to nothing, and Bi's in Bi₂Se₃ by over half.", "We haven't compared a gradient at Pt with measurement, so the known error doesn't cover it."], "caution": "Some of these results are doubtful; see the notes after them.", "structure": {"cell": {"a": 6.725, "b": 4.189, "c": 7.549}, "sites": [["Zr", "4c", 0.0137, 0.25, 0.1861], ["Pt", "4c", 0.2647, 0.25, 0.8984], ["Al", "4c", 0.1506, 0.25, 0.5723]], "relaxed_in": "r²SCAN", "starting_structure": "a calculated one from the Alexandria database"}, "values": {"sites": {"Zr": {"Vzz_1e21_V_per_m2": 4.87, "asymmetry": 0.35, "isotope": "91Zr", "quadrupole_coupling_size_MHz": 20.7, "highest_NQR_line_MHz": 6.08}, "Pt": {"Vzz_1e21_V_per_m2": -9.91, "asymmetry": 0.95, "Vzz_axis": "along b"}, "Al": {"Vzz_1e21_V_per_m2": 1.24, "asymmetry": 0.44, "isotope": "27Al", "quadrupole_coupling_size_MHz": 4.41, "highest_NQR_line_MHz": 1.28}}}, "ground_state": {"method": "r²SCAN", "program": "dft", "energy_above_hull_meV_per_atom": 9, "magnetic_order": "none"}, "notes_on_the_results": {"notes": ["By Löwdin's projections in the DFT code, Pt's d orbitals hold 8.90 electrons, and dxy + dx²−y² − (dxz + dyz)/2 − dz² is −0.01, with z along the axis of Vzz. These counts move charge from anions to cations, so they compare only between sites with like neighbours, and to about 0.03 electron. A positive imbalance makes Vzz more positive, but uneven p orbitals, which aren't counted, often outweigh it.", "The gradient at Pt is what is left of large parts that cancel.", "At Zr and Al, a coarser mesh of k-points may change the gradient by up to a quarter, or by 0.04 × 10²¹ V/m² where it is small.", "Where the asymmetry is near 1, Vzz's sign and axis say little.", "The remaining notes are on the crystal's structure and ground state.", "The crystal lies 9 meV per atom above another structure of this formula, one from the Materials Project in space group P-62c."]}, "run_times": {"this_property": ["r²SCAN single point with electric field gradients (12 atoms, 896 k-points): 66 s on 4 vCPUs (Intel Xeon).", "r²SCAN single point with electric field gradients on a coarser k-mesh as a check (12 atoms, 432 k-points): 57 s on 4 vCPUs (Intel Xeon).", "r²SCAN single point (12 atoms, 432 k-points): 11 s on 16 vCPUs (AMD EPYC).", "Together these used 11 vCPU-minutes."]}}